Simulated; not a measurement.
{"formula": "Mg4Ga2Al", "space_group": "P-1", "property": "electric field gradients and quadrupole couplings", "method": {"name": "r²SCAN", "program": "dft", "known_error": "In our tests on 74 crystals, 83 quadrupole couplings of various elements lay typically 10% from the measured ones, and within 25% four times in five, though small ones can be far off."}, "notes": ["The gradients are for atoms at rest. Vzz is the tensor's principal value of largest size. A coupling is the size of eQVzz/h, for the isotope's tabulated quadrupole moment Q (Stone, IAEA, INDC(NDS)-0833, 2021). A site's number counts its element's sites in the structure's order."], "structure": {"cell": {"a": 5.763, "b": 6.662, "c": 8.59, "alpha": 86.85, "beta": 71.31, "gamma": 63.39}, "sites": [["Mg", "2i", 0.2334, 0.2641, 0.7662], ["Mg", "2i", 0.241, 0.759, 0.2581], ["Mg", "2i", 0.3153, 0.7112, 0.6385], ["Mg", "2i", 0.3243, 0.213, 0.1322], ["Ga", "1a", 0, 0, 0], ["Ga", "1g", 0, 0.5, 0.5], ["Ga", "2i", 0.2623, 0.5755, 0.9534], ["Al", "2i", 0.2612, 0.0758, 0.4556]], "relaxed_in": "r²SCAN", "starting_structure": "a calculated one from the Alexandria database"}, "values": {"sites": {"Mg1": {"Vzz_1e21_V_per_m2": 0.64, "asymmetry": 0.23, "isotope": "25Mg", "quadrupole_coupling_size_MHz": 3.09, "highest_NQR_line_MHz": 0.918}, "Mg2": {"Vzz_1e21_V_per_m2": 0.65, "asymmetry": 0.29, "isotope": "25Mg", "quadrupole_coupling_size_MHz": 3.12, "highest_NQR_line_MHz": 0.921}, "Mg3": {"Vzz_1e21_V_per_m2": -1.07, "asymmetry": 0.46, "isotope": "25Mg", "quadrupole_coupling_size_MHz": 5.16, "highest_NQR_line_MHz": 1.49}, "Mg4": {"Vzz_1e21_V_per_m2": -0.96, "asymmetry": 0.69, "isotope": "25Mg", "quadrupole_coupling_size_MHz": 4.63, "highest_NQR_line_MHz": 1.29}, "Ga1": {"Vzz_1e21_V_per_m2": -3.84, "asymmetry": 0.18, "isotope": "69Ga", "quadrupole_coupling_size_MHz": 15.9, "highest_NQR_line_MHz": 7.99}, "Ga2": {"Vzz_1e21_V_per_m2": -5.29, "asymmetry": 0.34, "isotope": "69Ga", "quadrupole_coupling_size_MHz": 21.9, "highest_NQR_line_MHz": 11.2}, "Ga3": {"Vzz_1e21_V_per_m2": 4.76, "asymmetry": 0.71, "isotope": "69Ga", "quadrupole_coupling_size_MHz": 19.7, "highest_NQR_line_MHz": 10.6}, "Al": {"Vzz_1e21_V_per_m2": 1.47, "asymmetry": 0.3, "Vzz_axis": "at 90° to its shortest bond (to Ga)", "isotope": "27Al", "quadrupole_coupling_size_MHz": 5.21, "highest_NQR_line_MHz": 1.54}}}, "ground_state": {"method": "r²SCAN", "program": "dft", "energy_above_hull_meV_per_atom": 82, "magnetic_order": "none"}, "notes_on_the_results": {"notes": ["By Löwdin's projections, Al's p orbital along the axis of Vzz holds 0.92 electrons, and the two across it 1.09 each on average. These counts move charge from anions to cations, so they compare only between sites with like neighbours, and to about 0.03 electron. In our tests an imbalance of under 0.2 electron followed the gradient poorly.", "At Mg1, Mg2, Mg3, Mg4, Ga1, Ga2 and Ga3, a coarser mesh of k-points may change the gradient by up to a quarter, or by 0.04 × 10²¹ V/m² where it is small."]}, "run_times": {"this_property": ["r²SCAN single point with electric field gradients, 2 runs (14 atoms): 18 s (360 k-points) and 47 s (770 k-points) on 16 vCPUs.", "r²SCAN single point (14 atoms, 360 k-points): 39 s on 16 vCPUs (AMD EPYC).", "Together these used 28 vCPU-minutes."]}}